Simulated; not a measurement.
{"title": "Selective deposition: Mo(NtBu)₂(NMe₂)₂ [bis(tert-butylimido)bis(dimethylamido)molybdenum] on a layer of the inhibitor SiMe₃(NMe₂) [(dimethylamino)trimethylsilane] on bare W(110)", "layer": {"each_molecule_binds_by": "SiMe₃(NMe₂) → SiC₅H₁₄N* + ½ H₂", "molecules_in_the_full_cell": 3, "molecules_per_nm2": 2.0, "note": "The layer is taken as given here, whether or not it would form and last at a process's temperature."}, "notation": "A star marks what is bound to the surface, and an inhibitor's group is written as its formula in square brackets.", "series": [{"series": "Selective deposition: Mo(NtBu)₂(NMe₂)₂ [bis(tert-butylimido)bis(dimethylamido)molybdenum] on a layer of SiMe₃(NMe₂) [(dimethylamino)trimethylsilane] on each surface", "what_changes": "the surface"}, {"series": "Selective deposition: each precursor on a layer of SiMe₃(NMe₂) [(dimethylamino)trimethylsilane] on bare W(110)", "what_changes": "the precursor"}, {"series": "Selective deposition: Mo(NtBu)₂(NMe₂)₂ [bis(tert-butylimido)bis(dimethylamido)molybdenum] on a layer of each inhibitor on bare W(110)", "what_changes": "the inhibitor"}], "method": {"slab": "The slab was cut from the bulk crystal, with 4 atomic layers. The lowest 2 are held at the bulk's places. Its pattern was then repeated in a wider cell. Learned potentials proposed the layer's packing. For this record DFT relaxed all but the 42 held atoms of the slab's 147 (W₈₄Si₃C₁₅H₄₂N₃), in a periodic cell of 12.94 by 12.94 Å at 118° (1.48 nm²) that is 30 Å high. Those atoms and that height are the full layer's.", "dft": "Plane-wave PAW DFT, with a cutoff of 510 eV (around which the plane waves fade out), a 2×2 mesh of k-points shifted from Γ by 0.5 and 0.5 of a step, Gaussian smearing of 0.2 eV and a dipole correction. Each gas is one molecule in a box, at the same cutoff. Structures were converged on r²SCAN+rVV10's own forces, to 0.05 eV/Å, or at worst 0.1, unless a doubt says otherwise, by our optimiser, in which a learned potential only chooses the next point. Each energy is then a single point with a search for lower electronic states, magnetic ones included. The values in optB88-vdW and rev-vdW-DF2 are such single points on r²SCAN+rVV10's structures, and not those methods' own minima or saddles.", "search": "The structures were proposed by the potential PET-MAD (PET-MAD-S 1.6, learned from r²SCAN without spin), with D3(BJ) added. For binding, the whole precursor was dropped on the layer from up to 30 starts, and the lowest were briefly annealed with the layer. A reaction's own start counts as bound too, unless the potential's way in to it has a hump that would hinder it. A lower start behind such a hump is noted, or listed as a reaction if it binds by over 1.8 eV. Each search's energies count from the lowest, in DFT, of a few forms of the layer alone, among them any lower one that it had itself made. These reactions were searched, unless a note says otherwise: the sort that is fastest on the clean face and up to two others, at the roomiest places that the layer leaves, and the likeliest of a few sorts of attack on the inhibitor. For each, the precursor was lowered into the layer from up to 30 starts, held with its bonds half made, and annealed. The lowest structures were climbed to saddles, or scanned along those bonds. Where the top was low, the precursor was also drawn back out by stages, to look for a higher point on its way in. DFT then converged the best path's top and its products, but didn't follow the path between them. A saddle has a negative curvature in DFT along the reacting bonds, and may have soft unstable motions besides. Where none was reached, the top is a structure that springs held, without the springs' energy, which can lie above or below the true saddle. Where the way in has a top too, the values are for the one whose free energy at 500 K is estimated to be higher, and each rate takes whichever is higher by its own method and temperature. A second learned potential also annealed some of the best structures, and its structure is used where DFT found that clearly lower. A lower pose or path, or another reaction altogether, may exist.", "states": "All of these are r²SCAN+rVV10's, unless a key names another method. An atom's number is its place in the cell, and a bonded neighbour is any atom within about 1.3 times the sum of the covalent radii, which at a saddle can be a mere contact. Energies count from the surface before the step, with any arriving gas far away. Atoms' moments are Hirshfeld's. The dipole is the whole cell's, and is positive where its positive end is on top. The room above a site is the mean distance to the inhibitors' nearest heavy atom from points 1.5, 3 and 4.5 Å above it, each counted up to 6 Å. Positions are those of the precursor and the atoms that hold it, with the vacuum along +z.", "rates": "Rates are by transition-state theory, from each named method's energies on r²SCAN+rVV10's structures, with a value for each temperature. The spread is the range of the methods' logarithms. rev-vdW-DF2 and optB88-vdW are close kin, so their agreement shows little. Gases are ideal, with their translation, rigid rotation, symmetry number and spin. Estimated vibrations come from a rule of ours, which turns a gas's rigid motions into soft vibrations and is fitted to calculated ones, so their prefactors are only typical ones. On 919 calculated states, most of them outside that fit, it misses the free energy's thermal part by 12% on average (about 13-fold in a rate at 280 °C), and by far more with bulky ligands, so it's shifted to match a like calculated state where there is one. For a bulky precursor that is bonded or reacting on an insulator's layer, that shift instead comes from fits of ours to how tightly its structure is held, made on about 4,000 calculated states. With each face left out in turn, they miss those states' thermal part by 5% on average (about threefold in a rate at 250 °C). They're less sure in the most crowded states, and at a top that is no saddle. On a conductor's layer the same fits are used, and are less sure, since they were made on insulators. They're corrected there by half of their mean miss on the clean face, for that precursor or else for others. Every site is taken to cover 0.2 nm², to match the calculated one, to ignore its neighbours and to trap each molecule that strikes it while it's empty. Desorption follows from that by detailed balance. “At once” marks a constant over kT/h, about 10¹³ s⁻¹, where this theory fails and no spread is given. A reaction's rate is how fast an unreacted site is converted for good, if that were its only reaction. A product can fall back until its by-product leaves, or until a further step uses it up, which is assumed to take a second. Only the time that a site spends unreacted is counted, so a rate can exceed that step's. The rate includes the wait for a molecule, so it can't exceed the collisions, and methods that all reach that limit may still differ on the barrier. Tunnelling, other conformers and a weakly bound molecule's free gliding are left out, so the spread isn't the whole error. These are single steps on an ideal face, and not rates of growth."}, "known_errors": ["This method's transition states missed our check against measurements: r²SCAN+rVV10 put 18 of 19, mostly of small molecules on silicon and metals, lower against the gas than experiments do, and was off by 0.38 eV on average (76% of their mean size, or 3.7 decades in a rate at 250 °C), and rev-vdW-DF2 by 0.30 eV (59%). A second check judged r²SCAN+rVV10's mean errors by pass marks that we fixed beforehand. Its measurements are mostly of small molecules, and its desorptions mostly of weakly bound ones, near 200 K. The 55 free-energy barriers to desorption from metals were 22% off, mostly too high, which passes, but is no better than guessing one value for all (rev-vdW-DF2 was 30% off, mostly too low, and misses). Without Au and Ag r²SCAN+rVV10's error is 32%, which would miss. The 31 on bare oxides and graphite were 18% off, which passes (rev-vdW-DF2 was 29% off, and misses). The 20 prefactors of desorption were 1.5 decades off, mostly too high, which only just passes, but is no better than guessing one value for all. The 16 free-energy barriers to a first reaction on metals were 26% off, mostly too low, which misses (rev-vdW-DF2 was 26% off, mostly too low, and misses). The 14 free-energy barriers to a layer's decomposition on metals were 51% off, mostly too high, which misses, and is no better than guessing one value for all (rev-vdW-DF2 was 50% off, and misses). The worst was four times too high, in a perfect layer that left its fragments no free site, and 3 more layers gave no value. The 10 chances that a precursor reacts at a collision were 4.2 decades off, too high in 8, which misses, and is no better than guessing one value for all (rev-vdW-DF2 was 4.0 decades off, too high in 8, and misses). About half of those references are our estimates from the dose that saturates a face, whereas the calculation is for its best site. The 12 chances that H₂ or CH₄ reacts at a collision with a metal were 1.6 decades off, too high in 12, which passes (rev-vdW-DF2 was 1.0 decades off, too high in 10, and passes). The 43 full layers' densities were 27% off, which misses. On metals the outcome was right for 42 of 43 molecules that react on heating, and 18 of 27 that leave whole, which misses. Another 5 of its slowest cases hadn't ended. No rate was checked for a precursor of Mo, Ru or Hf, on a native oxide, or for any precursor on a layer.", "The layer is one packing in a small periodic cell, on an ideal slab, and a missing molecule repeats in every cell. A real layer has a range of gaps, and boundaries and dirt, and can spread aside to make room. A co-reactant can also change it, as by hydrolysing a silane's remaining ligands. So these numbers don't say whether a real film grows. No barrier in a layer has been checked against a measurement.", "Forty cases on layers were searched again, from another seed and with twice the effort. In r²SCAN+rVV10, 76 bound states moved by 0.06 eV on average (5% of the binding), and three were lower by 0.2 to 0.9 eV. 126 reactions' tops moved by 0.15 eV (13% of their mean distance from the gas's level): 12 were lower by 0.2 to 1.3 eV, and 14 higher by 0.2 to 1.0. So the fastest rate at 250 °C moved over a hundredfold on 17 of 75 faces. Both searches share their potentials and their rules for sites, and can miss the same path.", "Outside the rates, energies are electronic ones, extrapolated to no smearing, with no zero-point, thermal or entropy terms and no spin–orbit coupling. They hold for this slab and coverage, and the slab's size wasn't varied for this case.", "These are calculated steps on ideal slabs, and no forecast of whether or where a film grows, even where the methods agree. A rule that we built on such steps called 22 of 50 published cases of selective deposition rightly (44%), where always saying “no selectivity” gets 25."], "on_the_full_layer": {"the_layer_alone": {"room_above_the_roomiest_site_Å": 2.4, "work_function_eV": 2.84, "dipole_e_Å": 1.8}, "binding": {"value": {"quantity": "adsorption energy of the whole precursor, which is negative where it binds", "eV": {"r²SCAN+rVV10": -0.7, "optB88-vdW": -0.96, "rev-vdW-DF2": -0.6}, "agreement": "The slab's 3 methods with dispersion agree on the sign, and span 0.36 eV, or 51% of r²SCAN+rVV10's value."}, "held_by": "no bond or hydrogen bond, going by distances", "shortest_distances_Å": {"its H to an inhibitor's H": 2.14}, "height_of_its_Mo_above_the_undisturbed_layer's_highest_heavy_atom_Å": 3.2, "bader_charge_of_the_bound_molecule_e": 0.0, "notes": ["optB88-vdW's values are less sure, since the program warned of the bound precursor (density in vacuum).", "rev-vdW-DF2's values are less sure, since the program warned of the bound precursor (density in vacuum)."]}, "reactions": [{"sort": "scission of its Mo–NMe₂ bond", "equation": "Mo(NtBu)₂(NMe₂)₂ → Mo(NtBu)₂(NMe₂)* + NMe₂*", "outcome": "DFT converged a saddle.", "doubts": ["Some of these results are doubtful; see the notes after them."], "values": [{"quantity": "energy of the saddle, from the layer and the gas apart", "eV": {"r²SCAN+rVV10": 1.94, "optB88-vdW": 1.65, "rev-vdW-DF2": 2.1}, "agreement": "The slab's 3 methods with dispersion agree on the sign, and span 0.45 eV, or 23% of r²SCAN+rVV10's value."}, {"quantity": "barrier, from the bound precursor to the saddle", "eV": {"r²SCAN+rVV10": 2.64, "optB88-vdW": 2.6, "rev-vdW-DF2": 2.69}, "agreement": "The slab's 3 methods with dispersion span 0.09 eV, or 3% of r²SCAN+rVV10's value."}, {"quantity": "that top less the same reaction's on the clean face, each from its own reactants apart, in its own cell and at its own best site, which needn't be the same one", "eV": {"r²SCAN+rVV10": 7.38, "optB88-vdW": 6.44, "rev-vdW-DF2": 6.85}, "agreement": "The slab's 3 methods with dispersion agree on the sign, and span 0.94 eV, or 13% of r²SCAN+rVV10's value."}, {"quantity": "reaction energy with all the products on the surface, from the layer and the gas apart", "eV": {"r²SCAN+rVV10": 0.18, "optB88-vdW": -0.01, "rev-vdW-DF2": 0.43}, "agreement": "The slab's 3 methods with dispersion lie on both sides of zero, and span 0.44 eV, or 244% of r²SCAN+rVV10's value."}], "states": [{"state": "the reaction's top", "energy_eV": 1.94, "lengths_Å": {"Mo148–N178": 2.67, "N178–W64": 2.47}, "height_of_its_Mo_above_the_undisturbed_layer's_highest_heavy_atom_Å": 0.3, "bonded_neighbours_Å": {"W64": "N178 2.47, 10 W at 2.72 to 3.23", "Mo148": "N167 1.75, N153 1.76, N187 1.96, H181 2.15", "N178": "C177 1.43, C179 1.45, W64 2.47"}, "bader_charges_e": {"W64": 0.2, "Mo148": 2.06, "N178": -1.15}, "moments_muB": {"cell": 0.4, "W64": 0.01, "Mo148": 0.29, "N178": 0.0}, "work_function_eV": 2.53, "dipole_e_Å": 2.07}, {"state": "the products on the surface", "energy_eV": 0.18, "lengths_Å": {"Mo148–N178": 5.22, "N178–W64": 2.25}, "height_of_its_Mo_above_the_undisturbed_layer's_highest_heavy_atom_Å": 1.7, "bonded_neighbours_Å": {"W64": "N178 2.25, 10 W at 2.70 to 3.25", "Mo148": "N153 1.76, N167 1.76, N187 1.97", "N178": "C177 1.46, C179 1.47, W65 2.23, W64 2.25"}, "bader_charges_e": {"W64": 0.24, "Mo148": 1.84, "N178": -1.19}, "moments_muB": {"cell": -0.92, "W64": 0.0, "Mo148": -0.86, "N178": 0.0}, "work_function_eV": 2.74, "dipole_e_Å": 1.9}], "notes_on_the_results": {"doubts": ["Its saddle wasn't followed down to the reactants and the products.", "Its product has a MoC₁₀H₂₄N₃ with no bond to the face or the layer. Whether that would stay wasn't calculated.", "The search moved inhibitors by up to 2.6 Å across the face, and the energies include that. No barrier to those moves was calculated, so the layer may block more than this shows."]}}, {"sort": "scission of its Mo–NtBu bond", "equation": "Mo(NtBu)₂(NMe₂)₂ → Mo(NtBu)(NMe₂)₂* + NtBu*"}, {"sort": "an attack at the N that anchors the inhibitor, with a ligand going to the face's W", "equation": "[C₅H₁₄NSi]* + Mo(NtBu)₂(NMe₂)₂ → NMe₂* + [C₅H₁₄NSi]Mo(NtBu)₂(NMe₂)*"}], "not_searched": ["The clean face's reaction Mo(NtBu)₂(NMe₂)₂ → C₁₂H₂₉MoN₄* + H*, by C–H scission wasn't searched here."], "rates": {"celsius": [150, 250, 350], "gas_pressure_Pa": 10, "log10_collisions_with_a_site_per_second": [4.2, 4.1, 4.1], "the_whole_molecule": {"vibrations": "estimated", "entropy_of_adsorption_J_per_mol_K_at_250_C_and_1_bar": -226, "desorption": {"log10_rate_constant_per_second": {"r²SCAN+rVV10": [12.7, "at once", "at once"], "rev-vdW-DF2": ["at once", "at once", "at once"], "optB88-vdW": [9.7, 11.6, 12.9]}}, "log10_share_of_sites_taken_if_it_did_not_react": {"r²SCAN+rVV10": [-8.6, -10.0, -10.9], "rev-vdW-DF2": [-9.8, -11.0, -11.7], "optB88-vdW": [-5.5, -7.5, -8.8], "spread": [4.3, 3.5, 2.9]}}, "reactions": [{"equation": "Mo(NtBu)₂(NMe₂)₂ → Mo(NtBu)₂(NMe₂)* + NMe₂*", "vibrations": "estimated", "over_its_transition_state_from_the_bound_molecule": {"log10_prefactor_per_second_at_250_C": 10.5, "log10_rate_constant_per_second": {"r²SCAN+rVV10": [-19.5, -13.8, -9.9], "rev-vdW-DF2": [-20.2, -14.4, -10.4], "optB88-vdW": [-19.1, -13.5, -9.6], "spread": [1.1, 0.9, 0.8]}}, "log10_rate_per_site_per_second_if_it_were_the_only_reaction": {"r²SCAN+rVV10": [-28.1, -23.8, -20.8], "rev-vdW-DF2": [-30.0, -25.3, -22.1], "optB88-vdW": [-24.6, -21.0, -18.4], "spread": [5.4, 4.3, 3.7]}}, {"equation": "Mo(NtBu)₂(NMe₂)₂ → Mo(NtBu)(NMe₂)₂* + NtBu*"}, {"equation": "[C₅H₁₄NSi]* + Mo(NtBu)₂(NMe₂)₂ → NMe₂* + [C₅H₁₄NSi]Mo(NtBu)₂(NMe₂)*, where the inhibitor's group is in square brackets", "vibrations": "estimated", "over_its_transition_state_from_the_bound_molecule": {"log10_prefactor_per_second_at_250_C": 10.7, "arrhenius_activation_energy_eV_at_250_C": {"r²SCAN+rVV10": 2.09, "rev-vdW-DF2": 2.22, "optB88-vdW": 2.15}, "log10_rate_constant_per_second": {"r²SCAN+rVV10": [-14.2, -9.4, -6.2], "rev-vdW-DF2": [-15.8, -10.7, -7.3], "optB88-vdW": [-14.9, -10.0, -6.7], "spread": [1.6, 1.3, 1.1]}}, "log10_reverse_rate_constant_per_second": {"r²SCAN+rVV10": [-6.5, -3.1, -0.8], "rev-vdW-DF2": [-7.5, -3.9, -1.5], "optB88-vdW": [-7.4, -3.8, -1.4], "spread": [1.0, 0.8, 0.7]}, "log10_chance_that_a_colliding_molecule_reacts_before_it_leaves": {"r²SCAN+rVV10": [-26.9, -23.5, -21.2], "rev-vdW-DF2": [-29.7, -25.8, -23.1], "optB88-vdW": [-24.5, -21.6, -19.6], "spread": [5.2, 4.2, 3.5]}, "log10_rate_per_site_per_second_if_it_were_the_only_reaction": {"r²SCAN+rVV10": [-22.7, -19.4, -17.1], "rev-vdW-DF2": [-25.5, -21.7, -19.0], "optB88-vdW": [-20.4, -17.5, -15.5], "spread": [5.1, 4.2, 3.5]}}]}}, "on_the_layer_with_one_molecule_missing": {"the_layer_alone": {"room_above_the_roomiest_site_Å": 4.3, "work_function_eV": 3.25, "dipole_e_Å": 1.46}, "binding": {"doubts": ["Some of these results are doubtful; see the notes after them."], "value": {"quantity": "adsorption energy of the whole precursor, which is negative where it binds", "eV": {"r²SCAN+rVV10": -3.34, "optB88-vdW": -3.05, "rev-vdW-DF2": -2.78}, "agreement": "The slab's 3 methods with dispersion agree on the sign, and span 0.56 eV, or 17% of r²SCAN+rVV10's value."}, "held_by": "bonding of its N to the face's W and bonding of its Mo to the face's W", "shortest_distances_Å": {"its N to the face's W": 2.03, "its Mo to the face's W": 2.74}, "height_of_its_Mo_above_the_undisturbed_layer's_highest_heavy_atom_Å": -2.5, "bader_charge_of_the_bound_molecule_e": -1.14, "notes_on_the_results": {"doubts": ["The search moved inhibitors by up to 1.5 Å across the face, and the energies include that. No barrier to those moves was calculated, so the layer may block more than this shows."]}}, "reactions": [{"sort": "scission of its Mo–NMe₂ bond", "equation": "Mo(NtBu)₂(NMe₂)₂ → Mo(NtBu)₂(NMe₂)* + NMe₂*", "outcome": "DFT converged a saddle.", "doubts": ["Some of these results are doubtful; see the notes after them."], "values": [{"quantity": "energy of the saddle, from the layer and the gas apart", "eV": {"r²SCAN+rVV10": -3.09, "optB88-vdW": -2.72, "rev-vdW-DF2": -2.46}, "agreement": "The slab's 3 methods with dispersion agree on the sign, and span 0.63 eV, or 20% of r²SCAN+rVV10's value."}, {"quantity": "barrier, from the bound precursor to the saddle", "eV": {"r²SCAN+rVV10": 0.25, "optB88-vdW": 0.33, "rev-vdW-DF2": 0.32}, "agreement": "The slab's 3 methods with dispersion span 0.08 eV, or 32% of r²SCAN+rVV10's value."}, {"quantity": "that top less the same reaction's on the clean face, each from its own reactants apart, in its own cell and at its own best site, which needn't be the same one", "eV": {"r²SCAN+rVV10": 2.35, "optB88-vdW": 2.07, "rev-vdW-DF2": 2.29}, "agreement": "The slab's 3 methods with dispersion agree on the sign, and span 0.28 eV, or 12% of r²SCAN+rVV10's value."}, {"quantity": "reaction energy with all the products on the surface, from the layer and the gas apart", "eV": {"r²SCAN+rVV10": -3.63, "optB88-vdW": -3.14, "rev-vdW-DF2": -2.92}, "agreement": "The slab's 3 methods with dispersion agree on the sign, and span 0.71 eV, or 20% of r²SCAN+rVV10's value."}], "states": [{"state": "the reaction's top", "energy_eV": -3.09, "lengths_Å": {"Mo127–N166": 2.83, "Mo127–W84": 2.88, "N166–W80": 2.1}, "height_of_its_Mo_above_the_undisturbed_layer's_highest_heavy_atom_Å": -2.5, "bonded_neighbours_Å": {"W80": "N166 2.10, 10 W at 2.73 to 3.27, Mo127 3.31", "W84": "N132 2.03, 10 W at 2.73 to 3.25, Mo127 2.88", "Mo127": "N146 1.80, N132 1.94, N157 2.09, W81 2.71, W84 2.88, W64 2.99, W80 3.31", "N166": "C165 1.45, C167 1.46, W80 2.10"}, "bader_charges_e": {"W80": 0.41, "W84": 0.35, "Mo127": 1.54, "N166": -1.19}, "work_function_eV": 2.96, "dipole_e_Å": 1.71}, {"state": "the products on the surface", "energy_eV": -3.63, "lengths_Å": {"Mo127–N166": 3.62, "Mo127–W84": 2.85, "N166–W80": 2.2}, "height_of_its_Mo_above_the_undisturbed_layer's_highest_heavy_atom_Å": -2.5, "bonded_neighbours_Å": {"W80": "N166 2.20, 10 W at 2.67 to 3.26, Mo127 3.37", "W84": "N132 2.04, 10 W at 2.73 to 3.24, Mo127 2.85", "Mo127": "N146 1.79, N132 1.93, N157 2.08, W81 2.72, W84 2.85, W64 2.96, W80 3.37", "N166": "C165 1.46, C167 1.46, W75 2.20, W80 2.20"}, "bader_charges_e": {"W80": 0.31, "W84": 0.34, "Mo127": 1.46, "N166": -1.21}, "work_function_eV": 2.86, "dipole_e_Å": 1.79}], "positions_Å": {"the reaction's top": "W64 2.31 3.83 12.76; W80 -0.08 0.06 12.82; W81 -0.19 2.78 12.66; W84 2.56 1.05 12.82; Mo127 1.10 2.26 14.99; C128 4.81 0.34 15.60; C129 3.32 0.24 15.89; C130 3.07 0.81 17.29; C131 2.92 -1.23 15.94; N132 2.53 0.95 14.85; H133 5.12 1.33 15.27; H134 5.14 -0.41 14.86; H135 5.39 0.08 16.49; H136 2.00 0.84 17.50; H137 3.57 0.18 18.03; H138 3.46 1.82 17.38; H139 1.90 -1.35 16.28; H140 3.58 -1.76 16.63; H141 3.04 -1.72 14.96; C142 1.07 3.47 18.77; C143 -0.09 2.90 17.92; C144 -0.65 1.69 18.68; C145 -1.18 3.97 17.79; N146 0.37 2.53 16.61; H147 0.70 3.73 19.77; H148 1.87 2.74 18.88; H149 1.48 4.37 18.32; H150 -0.93 1.97 19.69; H151 -1.54 1.29 18.18; H152 0.10 0.89 18.74; H153 -1.62 4.20 18.77; H154 -1.96 3.62 17.12; H155 -0.76 4.89 17.38; C156 1.44 5.20 15.41; N157 2.20 4.04 14.95; C158 3.38 3.98 15.82; H159 1.41 5.23 16.51; H160 1.94 6.14 15.08; H161 0.41 5.19 15.05; H162 3.09 3.72 16.84; H163 3.85 4.96 15.85; H164 4.10 3.25 15.44; C165 -0.56 -0.82 15.81; N166 -0.80 0.17 14.78; C167 -1.86 1.07 15.22; H168 -1.45 -1.44 15.99; H169 -0.28 -0.34 16.76; H170 0.24 -1.47 15.48; H171 -1.62 1.52 16.19; H172 -2.84 0.60 15.30; H173 -1.87 1.97 14.56"}, "notes_on_the_results": {"doubts": ["Its saddle wasn't followed down to the reactants and the products.", "The search moved inhibitors by up to 1.7 Å across the face, and the energies include that. No barrier to those moves was calculated, so the layer may block more than this shows."]}}], "not_searched": ["No further reaction was searched, since in the learned potential the precursor reacts freely with the face itself."], "note_on_the_rates": "The bound precursor hardly leaves at these temperatures, so its metal is taken up however slowly it then reacts.", "rates": {"celsius": [150, 250, 350], "gas_pressure_Pa": 10, "log10_collisions_with_a_site_per_second": [4.2, 4.1, 4.1], "the_whole_molecule": {"vibrations": "estimated", "entropy_of_adsorption_J_per_mol_K_at_250_C_and_1_bar": -344, "desorption": {"log10_prefactor_per_second_at_250_C": 25.8, "arrhenius_activation_energy_eV_at_250_C": {"r²SCAN+rVV10": 3.32, "rev-vdW-DF2": 2.75, "optB88-vdW": 3.03}, "log10_rate_constant_per_second": {"r²SCAN+rVV10": [-13.7, -6.1, -1.0], "rev-vdW-DF2": [-7.0, -0.7, 3.6], "optB88-vdW": [-10.3, -3.4, 1.3], "spread": [6.7, 5.4, 4.6]}}, "log10_share_of_sites_taken_if_it_did_not_react": {"r²SCAN+rVV10": [0.0, 0.0, 0.0], "rev-vdW-DF2": [0.0, 0.0, -0.1], "optB88-vdW": [0.0, 0.0, 0.0], "spread": [0.0, 0.0, 0.1]}}, "reactions": [{"equation": "Mo(NtBu)₂(NMe₂)₂ → Mo(NtBu)₂(NMe₂)* + NMe₂*", "note": "By r²SCAN+rVV10 at 250 °C its product mostly falls back, so its rate rests on the assumed further step, and would be higher if that is quicker, as when its parts move apart on the metal or one of them desorbs.", "vibrations": "estimated", "over_its_transition_state_from_the_bound_molecule": {"log10_prefactor_per_second_at_250_C": 13.5, "arrhenius_activation_energy_eV_at_250_C": {"r²SCAN+rVV10": 0.27, "rev-vdW-DF2": 0.34, "optB88-vdW": 0.36}, "log10_rate_constant_per_second": {"r²SCAN+rVV10": [10.3, 10.9, 11.3], "rev-vdW-DF2": [9.4, 10.2, 10.7], "optB88-vdW": [9.2, 10.0, 10.6], "spread": [1.1, 0.9, 0.7]}}, "log10_reverse_rate_constant_per_second": {"r²SCAN+rVV10": [5.8, 7.1, 8.1], "rev-vdW-DF2": [6.6, 7.8, 8.6], "optB88-vdW": [7.1, 8.2, 9.0], "spread": [1.3, 1.1, 0.9]}, "log10_rate_of_first_reaching_its_product_per_site_per_second": {"r²SCAN+rVV10": [4.2, 4.1, 4.1], "rev-vdW-DF2": [4.2, 4.1, 4.1], "optB88-vdW": [4.2, 4.1, 4.1], "spread": [0.0, 0.0, 0.0]}, "log10_rate_per_site_per_second": {"r²SCAN+rVV10": [4.0, 3.6, 3.2], "rev-vdW-DF2": [2.7, 2.3, 1.9], "optB88-vdW": [2.1, 1.8, 1.6], "spread": [1.9, 1.8, 1.6]}}]}}, "run_times": ["annealing of the layer with the learned potential PET-MAD and D3(BJ), 2 runs (126 to 147 atoms): 424 to 437 s each on 16 vCPUs (AMD EPYC).", "search for the precursor's poses on the layer with the learned potential PET-MAD and D3(BJ), 2 runs (173 to 194 atoms): 775 to 797 s each on 16 vCPUs (AMD EPYC).", "search for the precursor's reaction in the layer with the learned potential PET-MAD and D3(BJ), 4 runs (173 to 194 atoms): 2,073 to 4,383 s each on 16 vCPUs (AMD EPYC).", "r²SCAN+rVV10 relaxation of a molecule in the DFT code, with the learned potential PET-MAD choosing the steps (47 atoms): 48 s on 16 vCPUs (AMD EPYC).", "r²SCAN+rVV10 single point of a molecule in the DFT code, with a search for lower electronic states (47 atoms): 57 s on 16 vCPUs (AMD EPYC).", "r²SCAN+rVV10 relaxation, with the learned potential PET-MAD choosing the steps, 14 runs (126 to 194 atoms): 56 to 1,069 s each on 16 vCPUs (AMD EPYC, Intel Xeon).", "anneals by molecular dynamics, and relaxations with a learned potential, and not DFT, 6 runs (173 to 194 atoms): 72 to 216 s each on one shared H100.", "r²SCAN+rVV10 single point, with a search for lower electronic states, 11 runs (126 to 194 atoms): 780 to 4,933 s each on 16 vCPUs (AMD EPYC, Intel Xeon).", "r²SCAN+rVV10 search for a saddle in the DFT code, with the learned potential PET-MAD choosing the steps, 6 runs (173 to 194 atoms): 330 to 1,856 s each on 16 vCPUs (AMD EPYC, Intel Xeon).", "r²SCAN+rVV10 relaxation, with the learned potential PET-MAD choosing the steps (194 atoms): 616 s on 32 vCPUs (AMD EPYC).", "r²SCAN+rVV10 single point, with a search for lower electronic states (194 atoms): 560 s on 32 vCPUs (AMD EPYC).", "r²SCAN+rVV10 held relaxation, with the learned potential PET-MAD choosing the steps (194 atoms): 274 s on 16 vCPUs (AMD EPYC).", "rev-vdW-DF2 single point, with a search for lower electronic states, 6 runs (126 to 194 atoms): 439 to 1,498 s each on 16 vCPUs (AMD EPYC, Intel Xeon).", "optB88-vdW single point, with a search for lower electronic states, 6 runs (126 to 194 atoms): 421 to 2,032 s each on 16 vCPUs (AMD EPYC, Intel Xeon).", "rev-vdW-DF2 single point of a molecule in the DFT code, with a search for lower electronic states (47 atoms): 36 s on 16 vCPUs (AMD EPYC).", "optB88-vdW single point of a molecule in the DFT code, with a search for lower electronic states (47 atoms): 43 s on 16 vCPUs (AMD EPYC).", "rev-vdW-DF2 single point, with a search for lower electronic states, 5 runs (194 atoms): 289 to 1,492 s each on 32 vCPUs (AMD EPYC, Intel Xeon).", "optB88-vdW single point, with a search for lower electronic states, 5 runs (194 atoms): 328 to 877 s each on 32 vCPUs (AMD EPYC, Intel Xeon)."]}